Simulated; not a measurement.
{"formula": "LaY7O12", "space_group": "C2/c", "property": "large polarons", "method": {"name": "r²SCAN, by Fröhlich's model and Feynman's solution of it, from the band masses, the Born charges and the vibrations at Γ", "program": "dft", "known_error": "In our tests on six simple semiconductors and halides, the electrons' coupling lay within 20% of the value that follows from measurements in five (listed by Devreese, arXiv:cond-mat/0004497) and was half of it in CuCl (whose measured phonon we took from memory), and holes, edges of d or f bands and compounds of Pb, Bi or Po weren't tested."}, "notes": ["Masses are in electron masses, at the polar phonons' energy from each band edge, and α is the Fröhlich coupling. The model leaves out short-range forces, which can trap a carrier whatever its α.", "Here k is in the reciprocal vectors of the cell that is given.", "The remaining notes are on the crystal's structure and ground state.", "The gap in r²SCAN is typically 20 to 30% too narrow, by our tests."], "structure": {"cell": {"a": 15.083, "b": 10.706, "c": 10.697, "beta": 134.75}, "sites": [["La", "4a", 0, 0, 0], ["Y", "4b", 0, 0.5, 0], ["Y", "4e", 0, 0.2235, 0.25], ["Y", "4e", 0, 0.7151, 0.25], ["Y", "8f", 0.2194, 0.2513, 0.721], ["Y", "8f", 0.2463, 0.4982, 0.5269], ["O", "8f", 0.0967, 0.3718, 0.4577], ["O", "8f", 0.1067, 0.1333, 0.7555], ["O", "8f", 0.1278, 0.3584, 0.0296], ["O", "8f", 0.1333, 0.1453, 0.2381], ["O", "8f", 0.1407, 0.404, 0.7699], ["O", "8f", 0.1463, 0.107, 0.5146]], "relaxed_in": "r²SCAN", "starting_structure": "an ordered model of a disordered alloy, made by putting other elements into a structure from the Materials Project or the Crystallography Open Database and relaxing it with the learned potential PET-OMat"}, "values": {"electron_frohlich_coupling": 2.13, "electron_polaron_binding_meV": 153, "electron_polaron_mass_m_e": 1.0, "hole_frohlich_coupling": null, "hole_polaron_binding_meV": null, "hole_polaron_mass_m_e": null, "mean_longitudinal_polar_phonon_meV": 70}, "ground_state": {"method": "r²SCAN", "program": "dft", "energy_above_hull_meV_per_atom": 13, "magnetic_order": "none"}, "notes_on_the_results": {"notes": ["ε∞ is 3.79 and ε₀ is 13.8, and 1/ε∞ − 1/ε₀, as a mean over directions, is 0.191. The longitudinal polar modes that screen most lie at about 71 meV.", "Electrons, at Γ: the conductivity mass is 0.66, and α uses ⟨√m⟩² = 0.63. Summed over the polar modes, α is 2.13, and with a mean phonon of 70 meV the length √(ħ/2mω) is 9.3 Å. The polaron is bound by 153 meV, and its mass is 1.0.", "Holes, at a point near k = (0, 0.67, 0): the conductivity mass is 4.6, and α uses ⟨√m⟩² = 7.0. Summed over the polar modes, α is 7.12, and with a mean phonon of 70 meV the length √(ħ/2mω) is 2.8 Å. The polaron is bound by 579 meV, and its mass is 94. With the band's anisotropy, the coupling adds to the polaron's mass, to first order, as α = 8.32 would in a round band. By direction and band, the masses run from about 1.8 to 25 or more, so one mass stands for them only roughly. The polaron's binding and mass are unsure, since so strongly coupled a carrier may well trap itself and hop, which a large polaron's model doesn't describe. Many carriers would lie further from the edge than the band was followed, so the conductivity mass and the polaron's mass are rough. None of these numbers for the holes counts as a value, since in some directions their band turns back short of the energy at which its mass is fitted, so that the fitted masses jump from one direction to the next, and since in r²SCAN another valley at a point near k = (0.66, 0, −0.05), or a flat stretch of the band, lies within 0.05 eV of their edge, and the model leaves that out.", "Each band within 0.12 eV of an edge is calculated out to 0.4 Å⁻¹ from it, and interpolated smoothly between the calculated directions. The conductivity mass is from the carriers' mean squared speed in those bands, by Boltzmann's weights. Their kT is set to two fifths of the phonons' energy, so that a parabolic band's current would be carried at that energy.", "For the coupling and the range of masses, a band is taken as a parabola in each direction, which understates α and the polaron's mass where it flattens further out. Where it doesn't reach the phonons' energy, the parabola is fitted where it comes nearest to that, and is rough. In the coupling, a split-off band counts by its Boltzmann factor at 300 K, or is left out if it's over 0.04 eV away and flat in some direction. A polaron's mass is the conductivity mass times the factor that Feynman's whole solution gives for the ellipsoid that best fits its band."]}, "run_times": {"this_property": ["r²SCAN DFPT Γ-point phonons, permittivity and Born charges with their ground state (40 atoms, 24 k-points, further k-points of its own for the field's response): 3.0 min on 16 vCPUs (AMD EPYC).", "r²SCAN single point with band energies, 5 runs (40 atoms, 24 k-points): from 10 s (bands at 1 k-point) to 61 s (bands at 197 k-points) on 16 vCPUs (AMD EPYC), summing to 2.2 min.", "Together these used 84 vCPU-minutes."]}}